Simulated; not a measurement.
{"formula": "ScIrO4", "space_group": "P2_1/c", "property": "orbital make-up of the electronic states", "method": {"name": "r²SCAN, with Löwdin's projections of the states", "program": "our DFT code", "known_error": "In our tests on 61 crystals, our DFT code and VASP agreed within 0.05 eV on a centre and 1 point on a share nine times in ten, but another choice of orbitals often changes a share by 10 to 60% of itself, and typically moves a centre by 0.1 eV, or by 0.3 for an early metal's d and 0.7 for a metal's p."}, "notes": ["Our DFT code projects the states on free atoms' orbitals, made orthogonal by Löwdin's method, and our own script averages over energy, so counts and shares are approximate.", "A shell's centre is the mean energy of the middle 80% of its filled states, over all its element's atoms, and its marks are the means around their 10% and 90% points. Its count includes its share of the bonds, so a formally empty shell has one too.", "What a shell has below the lowest energy that is counted, as in the 2s bands of N, O and F, is left out, so its count can be short.", "Energies are from the valence-band top, and states are counted down to −12 eV. A shell may have gaps between its marks, so its centre is a mean and needn't be a level. Weight in a distant band can pull a mark far out, and the centre too.", "The shares of the highest filled and the lowest empty state are means over any states that are degenerate with them. Those within 0.3 eV can differ, since a flatter band nearby can outweigh that state.", "The rest of the states lies in shells that aren't named, such as most elements' outer s, or in no orbital, as between the atoms. Most metals' empty p shells aren't projected on, so their neighbours' counts and shares take in part of that weight.", "The d shell of Sc is wide enough to take in part of the neighbours' states, so its weight in the filled states can be too high.", "These states are calculated without spin–orbit coupling, which would split Ir 5d, and could mix or swap the make-up of the band edges.", "The remaining notes are on the crystal's structure and ground state.", "The ground state's two gaps alone don't show whether spin–orbit coupling has inverted the bands.", "With spin–orbit coupling a gap in r²SCAN is usually too narrow, unless the bands are inverted, so it needn't be nearer the real one than the gap without.", "The magnetic orders were compared without spin–orbit coupling, which is strong on Ir, and can change which is lowest.", "r²SCAN can choose the wrong magnetic order, or give one to a crystal that really has none."], "caution": "The crystal's structure or ground state is in some doubt; see the notes after the results.", "structure": {"cell": {"a": 7.371, "b": 5.149, "c": 7.178, "beta": 100.23}, "sites": [["Sc", "4e", 0.1594, 0.241, 0.3578], ["Ir", "4e", 0.333, 0.7429, 0.1952], ["O", "4e", 0.0955, 0.5668, 0.1904], ["O", "4e", 0.2017, 0.0574, 0.1034], ["O", "4e", 0.3247, 0.5992, 0.9416], ["O", "4e", 0.4339, 0.0917, 0.8088]], "relaxed_in": "r²SCAN", "starting_structure": "a calculated one from the Alexandria database"}, "values": {"filled_shells": {"Sc 3d": {"electrons_per_atom": 1.1, "centre_eV": -3.77, "lower_mark_eV": -6.4, "upper_mark_eV": -1.3}, "Ir 5d": {"electrons_per_atom": 6.4, "centre_eV": -4.15, "lower_mark_eV": -7.4, "upper_mark_eV": -0.3}, "O 2p": {"electrons_per_atom": 4.9, "centre_eV": -3.81, "lower_mark_eV": -6.9, "upper_mark_eV": -1.3}}, "shares_within_0.3_eV_of_the_valence_band_top_percent": {"Ir 5d": 50, "O 2p": 45, "Sc 3d": 3, "the rest": 2}, "shares_within_0.3_eV_of_the_conduction_band_bottom_percent": {"Ir 5d": 54, "O 2p": 40, "Sc 3d": 3, "the rest": 2}, "shares_of_the_highest_filled_state_percent": {"Ir 5d": 52, "O 2p": 44, "Sc 3d": 2, "the rest": 2}, "shares_of_the_lowest_empty_state_percent": {"Ir 5d": 57, "O 2p": 38, "Sc 3d": 3, "the rest": 2}}, "ground_state": {"method": "r²SCAN", "program": "our DFT code", "energy_above_hull_meV_per_atom": 29, "magnetic_order": "antiferromagnetic"}, "notes_on_the_results": {"notes": ["The remaining notes are on the crystal's structure and ground state.", "Without a U, the gap in r²SCAN of a compound with moments on an open d shell can be several times too narrow.", "By the formula's charges, its Ir has four 5d electrons, and in an octahedron spin–orbit coupling usually leaves such an ion with no moment (J = 0). So the real crystal may well have no moments on Ir, and no order of them. In our tests K₂OsBr₆ and Ba₂YIrO₆ kept their moments even with the coupling, though both are really non-magnetic (Warzanowski et al., doi:10.1103/PhysRevB.108.125120, 2023; and Hammerath et al., arXiv:1707.06027, 2017)."]}, "run_times": {"this_property": ["Our DFT code, r²SCAN single point with density of states (24 atoms, 96 k-points, 704-point k-mesh for the density of states, spin-polarised): 3.2 min on 16 vCPUs (AMD EPYC)."]}}